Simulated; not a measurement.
{"series": "on amorphous SiO₂ with 4.1 OH per nm²: first M(C₅H₅)₂ binds at O–H and loses Cp as CpH; and in this step the grafted group loses Cp as CpH to another O–H", "what_changes": "the central atom M", "about": "These values are gathered from the members' own records, and the series may have further members that aren't given here. A pair of members is compared in the methods that have both. The methods disagree on it if two put it in opposite orders, each by more than any stated margin, and it's otherwise too close to tell if one is within that margin. Signs are counted likewise. A percentage is null where the mean size is within the margin. Agreement between methods doesn't show that they're right.", "quantities": [{"quantity": "the barrier from the lowest earlier minimum on the surface to the saddle, in eV", "methods_and_checks": [{"for": ["Co", "Fe", "Mg", "Mn", "Ni"], "about": "Plane-wave PAW DFT on slabs in the DFT code, with no zero-point terms. A learned potential proposed the structures, r²SCAN+rVV10 converged them, and any other method is a single point on those. This sort of step missed our check against measurements. Against 4 measured apparent activation energies, of silanes with silica's OH and of water with Al–CH₃, with zero-point terms added, r²SCAN+rVV10 was off by 0.27 eV on average (31% of their mean size), and too low in 2. On the same structures the error was 0.26 eV (30%) in HSE06-D3(BJ), 0.28 eV (33%) in rev-vdW-DF2, 0.48 eV (56%) in RPBE. Of 5 differences over 0.3 eV between those cases, r²SCAN+rVV10 had the right sign in 3, and was off by 0.45 eV (55%) on average. One reference was measured in supercritical CO₂, and one is our slope through two measured rates. No barrier of a metal precursor, or on a nitride, was checked. As a rough test of energies, one molecule's ligand exchanges in r²SCAN+rVV10 released this share of a whole cycle's measured heat, which includes the film's condensation: 72% for Al₂O₃. RPBE has no dispersion term, so can put a state that dispersion binds, as it does a large adsorbed molecule, far too high. The methods' agreement is therefore also counted without it."}, {"for": ["Ru"], "about": "Plane-wave PAW DFT on slabs in the DFT code, with no zero-point terms. A learned potential proposed the structures, r²SCAN+rVV10 converged them, and any other method is a single point on those. This sort of step missed our check against measurements. Against 4 measured apparent activation energies, of silanes with silica's OH and of water with Al–CH₃, with zero-point terms added, r²SCAN+rVV10 was off by 0.27 eV on average (31% of their mean size), and too low in 2. On the same structures the error was 0.26 eV (30%) in HSE06-D3(BJ), 0.28 eV (33%) in rev-vdW-DF2, 0.48 eV (56%) in RPBE. Of 5 differences over 0.3 eV between those cases, r²SCAN+rVV10 had the right sign in 3, and was off by 0.45 eV (55%) on average. One reference was measured in supercritical CO₂, and one is our slope through two measured rates. No barrier of a metal precursor, or on a nitride, was checked. As a rough test of energies, one molecule's ligand exchanges in r²SCAN+rVV10 released this share of a whole cycle's measured heat, which includes the film's condensation: 72% for Al₂O₃. RPBE has no dispersion term, so can put a state that dispersion binds, as it does a large adsorbed molecule, far too high. The methods' agreement is therefore also counted without it. A value “on a cluster” is a hybrid's on the slab, corrected to the named method on a cluster that is cut from it, and so isn't independent of that hybrid's."}], "members": [{"member": "Co", "note": "Its own record lists a doubt. Its first exchange was kept to paired silanols, and so may be at another site than that exchange's own record has. It lies at whichever site of one amorphous patch its own search chose, so a difference from another member can be that of their sites.", "r²SCAN+rVV10": 1.08, "HSE06-D3(BJ)": 0.75, "rev-vdW-DF2": 1.5, "RPBE": 1.44, "ωB97M-V": 0.95}, {"member": "Fe", "note": "Its own record lists a doubt. Its step draws two distant sites together, and its energies may be far lower at a closer pair. Its first exchange was kept to paired silanols, and so may be at another site than that exchange's own record has. It lies at whichever site of one amorphous patch its own search chose, so a difference from another member can be that of their sites.", "r²SCAN+rVV10": 1.56, "HSE06-D3(BJ)": 2.13, "rev-vdW-DF2": 1.15, "RPBE": 1.56, "ωB97M-V": 1.99}, {"member": "Mg", "note": "Its own record lists a doubt. Its first exchange was kept to paired silanols, and so may be at another site than that exchange's own record has. Its largest rise ends at a product far above its lowest. It lies at whichever site of one amorphous patch its own search chose, so a difference from another member can be that of their sites.", "r²SCAN+rVV10": 0.59, "HSE06-D3(BJ)": 0.69, "rev-vdW-DF2": 0.48, "RPBE": 0.63, "ωB97M-V": 0.75}, {"member": "Mn", "note": "Its own record lists a doubt. Its first exchange was kept to paired silanols, and so may be at another site than that exchange's own record has. Its largest rise ends at a product far above its lowest. It lies at whichever site of one amorphous patch its own search chose, so a difference from another member can be that of their sites.", "r²SCAN+rVV10": 0.6, "HSE06-D3(BJ)": 0.69, "rev-vdW-DF2": 0.53, "RPBE": 0.67, "ωB97M-V": 0.82}, {"member": "Ni", "note": "Its own record lists a doubt. Its first exchange was kept to paired silanols, and so may be at another site than that exchange's own record has. Its path starts with a bond already parted, so its barrier may be only a later part's. It lies at whichever site of one amorphous patch its own search chose, so a difference from another member can be that of their sites.", "r²SCAN+rVV10": 1.2, "HSE06-D3(BJ)": 1.24, "rev-vdW-DF2": 1.28, "RPBE": 1.36, "ωB97M-V": 1.38}, {"member": "Ru", "note": "Its own record lists a doubt. Its step draws two distant sites together, and its energies may be far lower at a closer pair. Its first exchange was kept to paired silanols, and so may be at another site than that exchange's own record has. It lies at whichever site of one amorphous patch its own search chose, so a difference from another member can be that of their sites.", "r²SCAN+rVV10": 1.03, "HSE06-D3(BJ)": 1.27, "rev-vdW-DF2": 0.96, "RPBE": 1.23, "ωB97M-V": 1.36}], "agreement": {"margin": 0.03, "all methods but RPBE": {"on_each_member's_sign": {"agree": 6, "disagree": 0}, "on_each_pair's_order": {"agree": 9, "disagree": 4, "too_close_to_tell": 2}}, "all methods": {"on_each_member's_sign": {"agree": 6, "disagree": 0}, "on_each_pair's_order": {"agree": 9, "disagree": 4, "too_close_to_tell": 2}}, "HSE06-D3(BJ) against r²SCAN+rVV10": {"on_each_member's_sign": {"agree": 6, "disagree": 0}, "on_each_pair's_order": {"agree": 12, "disagree": 1, "too_close_to_tell": 2}, "mean_difference": 0.118, "mean_absolute_difference_as_percent_of_the_mean_size": 22.6, "mean_absolute_difference_in_changes_between_members_as_percent_of_their_mean_size": 76.3}, "rev-vdW-DF2 against r²SCAN+rVV10": {"on_each_member's_sign": {"agree": 6, "disagree": 0}, "on_each_pair's_order": {"agree": 11, "disagree": 3, "too_close_to_tell": 1}, "mean_difference": -0.0267, "mean_absolute_difference_as_percent_of_the_mean_size": 19.1, "mean_absolute_difference_in_changes_between_members_as_percent_of_their_mean_size": 70.4}, "ωB97M-V against r²SCAN+rVV10": {"on_each_member's_sign": {"agree": 6, "disagree": 0}, "on_each_pair's_order": {"agree": 12, "disagree": 1, "too_close_to_tell": 2}, "mean_difference": 0.198, "mean_absolute_difference_as_percent_of_the_mean_size": 23.9, "mean_absolute_difference_in_changes_between_members_as_percent_of_their_mean_size": 50.0}, "RPBE against r²SCAN+rVV10": {"on_each_member's_sign": {"agree": 6, "disagree": 0}, "on_each_pair's_order": {"agree": 13, "disagree": 1, "too_close_to_tell": 1}, "mean_difference": 0.138, "mean_absolute_difference_as_percent_of_the_mean_size": 13.7, "mean_absolute_difference_in_changes_between_members_as_percent_of_their_mean_size": 35.4}}}, {"quantity": "the largest rise on the whole way from the reactants to the products, any desorption included, in eV"}, {"quantity": "the reaction energy, in eV", "methods_and_checks": [{"for": ["Co", "Fe", "Mg", "Mn", "Ni"], "about": "Plane-wave PAW DFT on slabs in the DFT code, with no zero-point terms. A learned potential proposed the structures, r²SCAN+rVV10 converged them, and any other method is a single point on those. This sort of step missed our check against measurements. Against 4 measured apparent activation energies, of silanes with silica's OH and of water with Al–CH₃, with zero-point terms added, r²SCAN+rVV10 was off by 0.27 eV on average (31% of their mean size), and too low in 2. On the same structures the error was 0.26 eV (30%) in HSE06-D3(BJ), 0.28 eV (33%) in rev-vdW-DF2, 0.48 eV (56%) in RPBE. Of 5 differences over 0.3 eV between those cases, r²SCAN+rVV10 had the right sign in 3, and was off by 0.45 eV (55%) on average. One reference was measured in supercritical CO₂, and one is our slope through two measured rates. No barrier of a metal precursor, or on a nitride, was checked. As a rough test of energies, one molecule's ligand exchanges in r²SCAN+rVV10 released this share of a whole cycle's measured heat, which includes the film's condensation: 72% for Al₂O₃. RPBE has no dispersion term, so can put a state that dispersion binds, as it does a large adsorbed molecule, far too high. The methods' agreement is therefore also counted without it."}, {"for": ["Ru"], "about": "Plane-wave PAW DFT on slabs in the DFT code, with no zero-point terms. A learned potential proposed the structures, r²SCAN+rVV10 converged them, and any other method is a single point on those. This sort of step missed our check against measurements. Against 4 measured apparent activation energies, of silanes with silica's OH and of water with Al–CH₃, with zero-point terms added, r²SCAN+rVV10 was off by 0.27 eV on average (31% of their mean size), and too low in 2. On the same structures the error was 0.26 eV (30%) in HSE06-D3(BJ), 0.28 eV (33%) in rev-vdW-DF2, 0.48 eV (56%) in RPBE. Of 5 differences over 0.3 eV between those cases, r²SCAN+rVV10 had the right sign in 3, and was off by 0.45 eV (55%) on average. One reference was measured in supercritical CO₂, and one is our slope through two measured rates. No barrier of a metal precursor, or on a nitride, was checked. As a rough test of energies, one molecule's ligand exchanges in r²SCAN+rVV10 released this share of a whole cycle's measured heat, which includes the film's condensation: 72% for Al₂O₃. RPBE has no dispersion term, so can put a state that dispersion binds, as it does a large adsorbed molecule, far too high. The methods' agreement is therefore also counted without it. A value “on a cluster” is a hybrid's on the slab, corrected to the named method on a cluster that is cut from it, and so isn't independent of that hybrid's."}], "members": [{"member": "Co", "note": "Its own record lists a doubt. Its first exchange was kept to paired silanols, and so may be at another site than that exchange's own record has. It lies at whichever site of one amorphous patch its own search chose, so a difference from another member can be that of their sites.", "r²SCAN+rVV10": 1.45, "HSE06-D3(BJ)": 1.04, "rev-vdW-DF2": 1.89, "RPBE": 1.08, "ωB97M-V": 1.05}, {"member": "Fe", "note": "Its own record lists a doubt. Its step draws two distant sites together, and its energies may be far lower at a closer pair. Its first exchange was kept to paired silanols, and so may be at another site than that exchange's own record has. It lies at whichever site of one amorphous patch its own search chose, so a difference from another member can be that of their sites.", "r²SCAN+rVV10": 0.75, "HSE06-D3(BJ)": 0.37, "rev-vdW-DF2": 1.1, "RPBE": 0.31, "ωB97M-V": 0.32}, {"member": "Mg", "note": "Its own record lists a doubt. Its first exchange was kept to paired silanols, and so may be at another site than that exchange's own record has. Its largest rise ends at a product far above its lowest. It lies at whichever site of one amorphous patch its own search chose, so a difference from another member can be that of their sites.", "r²SCAN+rVV10": 0.82, "HSE06-D3(BJ)": 0.9, "rev-vdW-DF2": 0.66, "RPBE": 0.15, "ωB97M-V": 0.77}, {"member": "Mn", "note": "Its own record lists a doubt. Its first exchange was kept to paired silanols, and so may be at another site than that exchange's own record has. Its largest rise ends at a product far above its lowest. It lies at whichever site of one amorphous patch its own search chose, so a difference from another member can be that of their sites.", "r²SCAN+rVV10": 0.79, "HSE06-D3(BJ)": 0.88, "rev-vdW-DF2": 0.7, "RPBE": 0.17, "ωB97M-V": 0.83}, {"member": "Ni", "note": "Its own record lists a doubt. In RPBE another of its products lies lower. Its first exchange was kept to paired silanols, and so may be at another site than that exchange's own record has. Its path starts with a bond already parted, so its barrier may be only a later part's. It lies at whichever site of one amorphous patch its own search chose, so a difference from another member can be that of their sites.", "r²SCAN+rVV10": 1.64, "HSE06-D3(BJ)": 1.57, "rev-vdW-DF2": 1.75, "RPBE": 1.07, "ωB97M-V": 1.51}, {"member": "Ru", "note": "Its own record lists a doubt. Its step draws two distant sites together, and its energies may be far lower at a closer pair. Its first exchange was kept to paired silanols, and so may be at another site than that exchange's own record has. It lies at whichever site of one amorphous patch its own search chose, so a difference from another member can be that of their sites.", "r²SCAN+rVV10": 3.14, "HSE06-D3(BJ)": 3.19, "rev-vdW-DF2": 3.38, "RPBE": 2.73, "ωB97M-V": 3.04}], "agreement": {"margin": 0.03, "all methods but RPBE": {"on_each_member's_sign": {"agree": 6, "disagree": 0}, "on_each_pair's_order": {"agree": 11, "disagree": 3, "too_close_to_tell": 1}}, "all methods": {"on_each_member's_sign": {"agree": 6, "disagree": 0}, "on_each_pair's_order": {"agree": 11, "disagree": 3, "too_close_to_tell": 1}}, "HSE06-D3(BJ) against r²SCAN+rVV10": {"on_each_member's_sign": {"agree": 6, "disagree": 0}, "on_each_pair's_order": {"agree": 14, "disagree": 0, "too_close_to_tell": 1}, "mean_difference": -0.107, "mean_absolute_difference_as_percent_of_the_mean_size": 12.6, "mean_absolute_difference_in_changes_between_members_as_percent_of_their_mean_size": 26.4}, "rev-vdW-DF2 against r²SCAN+rVV10": {"on_each_member's_sign": {"agree": 6, "disagree": 0}, "on_each_pair's_order": {"agree": 11, "disagree": 3, "too_close_to_tell": 1}, "mean_difference": 0.148, "mean_absolute_difference_as_percent_of_the_mean_size": 16.2, "mean_absolute_difference_in_changes_between_members_as_percent_of_their_mean_size": 29.4}, "ωB97M-V against r²SCAN+rVV10": {"on_each_member's_sign": {"agree": 6, "disagree": 0}, "on_each_pair's_order": {"agree": 14, "disagree": 0, "too_close_to_tell": 1}, "mean_difference": -0.178, "mean_absolute_difference_as_percent_of_the_mean_size": 13.4, "mean_absolute_difference_in_changes_between_members_as_percent_of_their_mean_size": 22.7}, "RPBE against r²SCAN+rVV10": {"on_each_member's_sign": {"agree": 6, "disagree": 0}, "on_each_pair's_order": {"agree": 11, "disagree": 2, "too_close_to_tell": 2}, "mean_difference": -0.513, "mean_absolute_difference_as_percent_of_the_mean_size": 35.9, "mean_absolute_difference_in_changes_between_members_as_percent_of_their_mean_size": 14.9}}}]}